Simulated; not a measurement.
{"case": "B in place of Si at the interface of C54-TiSi₂(010) on Si(001)", "method": "The results below are calculated by density functional theory, and not measured. Each follows the name of its functional. The learned potential PET-MAD relaxed 282 starting structures. From its lowest and displacements of the best, r²SCAN in our DFT code (PAW, 500 eV, Gaussian smearing of 0.1 eV) relaxed 32 to 0.02 eV/Å on a shifted 3×3 k-mesh, and gave the listed sites' values on 5×5. The slab has a dipole correction. Its two ends are held, at the distance that PET-MAD's relaxation or else the clean cell gave, unless r²SCAN's stress across it was over 0.3 GPa and so reset that. HSE06, also in our DFT code, ran on the whole cell at r²SCAN's structures. Its value is its difference from r²SCAN on 3×3, added to r²SCAN's. Taking that on 2×2 instead moves the energies and shifts that are given by up to 0.02 eV. For 4 of HSE06's sites our DFT code warned that a state with a gap or unpaired electrons might lie lower, which wasn't pursued. Band edges are the bulk crystal's in the same functional, placed in the cell by the potential at its atoms. For the lower density, only each region's lowest site, and any undistorted rival of a distorted one, were relaxed again by r²SCAN in a wider cell, with spin where they had it and values on 3×3. The meshes leave a change of under about 0.03 eV between the densities unresolved. A site has spin only where a moment is given. Nothing has spin–orbit coupling.", "check_against_measurements": "This method failed its check against measurements: r²SCAN missed 14 segregation and partition energies at silicides and germanides by 0.46 eV (root mean square), against 0.28 eV for guessing zero, though nearly all of those rest on one study each and about half weren't at equilibrium. Its shifts at the lowest site missed 22 measured changes in the effective barrier, mostly at unknown densities of dopant, by 0.26 eV, against 0.29 eV for guessing no change, and had the right sign for only 11 of the 15 that were 0.1 eV or more. No measurement tested the segregation energy from the semiconductor's interior, which site is lowest, the barriers themselves, or any value in HSE06 or at the lower density.", "numerical_checks": "In 24 cases at contacts, r²SCAN single points in VASP came within 0.08 eV of our DFT code's for one segregation energy each and any shift, and a finer k-mesh moved those by up to 0.04 eV. A longer search found no lower site for that energy but for a form of Se in Si that only a dense sheet can take. A slab thinner by a fifth moved four dopants' energies at one contact by up to 0.07 eV from the semiconductor's interior and 0.13 eV from the metal's.", "limits": "This is one ordered interface at 0 K, with one dopant atom in each cell. It has no steps, dislocations, vacancies, clusters or second phases, which can dominate a real sample, and nothing tests whether so much of the dopant would dissolve.", "interface": "Calculated figures here are r²SCAN's, unless another method is named. C54-TiSi₂ (space group Fddd, with a = 8.23, b = 4.78 and c = 8.52 Å before straining) is laid with its (010) face on Si(001), and its [1 0 0] direction along the semiconductor's [3 1 0]. The semiconductor has r²SCAN's own lattice, and the contact is strained to fit it, by +4.6% along that direction and +1.0% across it. That leaves it under a mean tension of 5.6 GPa, which a relaxed film lacks. That stress lowers a dopant's energy inside the contact by about 0.17 eV for each 5 Å³ that it adds, and does the opposite for one that shrinks the crystal. This orientation was picked because it fits a small cell, and needn't be the one in which a real film grows. The Si ends in a plane of 5 Si, with 1 bond between those atoms. The next plane has 1 Ti, and the one over it 4 Si and 2 Ti. The bonds from the semiconductor to the contact, up to 1.2 times the sum of the covalent radii, are 18 Si–Ti of 2.52 to 3.15 Å and 6 Si–Si of 2.41 to 2.45 Å. The slab has 29 Å of the semiconductor under 17 Å of the contact. The contact's far face is held on the strained crystal's sites, and is bare. The clean slab is calculated without spin, though r²SCAN would give that face moments of up to 0.5 μB an atom. Hydrogen closes every bond of the semiconductor's far face. The learned potential PET-MAD searched over where each crystal ends and how the two lie, with single atoms of Ti and Si added or removed, and r²SCAN relaxed 10 of its lowest structures. The lowest of those was taken. Short anneals with that potential then found no lower arrangement of the same atoms. The search may have missed a lower structure, and kept only abrupt ones, so any mixing or further reaction of the two crystals is left out. The structure wasn't compared with a measured one.", "definitions": "The segregation energy is that of the cell with B on the lowest site found at the interface, less that with it on the lowest found in one side's interior, both in place of Si. It is negative where the dopant prefers the interface, which reaches from about 3.4 Å under the boundary to 4.2 Å over it. The boundary is the height at which Si, below, meets C54-TiSi₂. The energies in sites count from that lowest site at the interface. Every cell is neutral and has one dopant, so in an interior too the dopants form a sheet. Its carriers can pass to the other side, 1 to 2 nm away, so that reference isn't a bulk crystal's at a set Fermi level. The shift is the doped cell's barrier for electrons less the clean cell's, from the electrostatic potential at the deep atoms of each side, so that it includes any band bending in the first 1 to 2 nm. The barrier for holes changes by as much the other way. A barrier lies between the Fermi level and a band edge of bulk Si, and is negative where the Fermi level is in that band. B was also tried in place of Ti or as an interstitial, with DFT only where the potential put that near the lowest. Sites that replace different atoms are compared at the chemical potentials that the crystals Si and TiSi₂ set.", "warnings": ["In r²SCAN the fit leaves C54-TiSi₂ under a mean tension of 5.6 GPa, which can move a misfitting dopant's energy there by tenths of an eV from a relaxed film's.", "Some of these results are doubtful; see the notes after them."], "dopant_density_in_1e14_per_cm2": 1.35, "segregation_energy_eV": {"from the interior of Si": {"r2SCAN": -1.0, "HSE06": -1.2}, "from the interior of C54-TiSi₂": {"r2SCAN": -1.92, "HSE06": -2.22}}, "electron_barrier_shift_eV": {"r2SCAN": 0.21, "HSE06": 0.24}, "lowest_site_at_the_interface": {"relaxed_in": "r2SCAN", "place": "the second atomic layer of Si", "sort": "in place of Si", "height_over_the_boundary_A": -1.6, "neighbours": "4 Si at 2.04 to 2.12 Å and 1 Ti at 2.32 Å", "replaces_atom": 114}, "partition_energy_eV": {"inside C54-TiSi₂ less inside Si": {"r2SCAN": 0.92, "HSE06": 1.03}}, "barriers_eV": {"r2SCAN": {"clean": {"for electrons": 0.27, "for holes": 0.51}, "doped": {"for electrons": 0.48, "for holes": 0.3}}, "HSE06": {"clean": {"for electrons": 0.38, "for holes": 0.77}, "doped": {"for electrons": 0.62, "for holes": 0.53}}}, "at_a_lower_density_in_r2SCAN": {"dopant_density_in_1e14_per_cm2": 0.67, "segregation_energy_eV": {"from the interior of Si": -0.91, "from the interior of C54-TiSi₂": -1.94}, "electron_barrier_shift_eV": 0.11, "neighbours_at_the_interface": "4 Si at 2.05 to 2.12 Å and 1 Ti at 2.32 Å"}, "over_all_sorts_of_site_in_r2SCAN": {"lowest_sort": {"at the interface": "in place of Si", "inside Si": "in place of Si", "inside C54-TiSi₂": "as an interstitial"}, "segregation_energy_eV": {"from the interior of Si": -1.0, "from the interior of C54-TiSi₂": -0.69}, "electron_barrier_shift_eV": 0.21}, "sites": [{"relaxed_in": "r2SCAN", "place": "the interior of Si", "sort": "in place of Si", "height_over_the_boundary_A": -15.0, "neighbours": "4 Si at 2.08 Å", "replaces_atom": 53, "counts_as_the_interface": false, "energy_eV": {"r2SCAN": 1.0, "HSE06": 1.2}, "raises_the_upper_ends_levels_against_the_lowers_by_eV": {"r2SCAN": -0.6}}, {"relaxed_in": "r2SCAN", "place": "the seventh atomic layer of Si", "sort": "in place of Si", "height_over_the_boundary_A": -8.2, "neighbours": "4 Si at 2.07 to 2.08 Å", "replaces_atom": 67, "counts_as_the_interface": false, "energy_eV": {"r2SCAN": 0.79}, "raises_the_upper_ends_levels_against_the_lowers_by_eV": {"r2SCAN": -0.56}}, {"relaxed_in": "r2SCAN", "place": "the third atomic layer of Si", "sort": "in place of Si", "height_over_the_boundary_A": -2.8, "neighbours": "4 Si at 2.04 to 2.09 Å", "replaces_atom": 113, "counts_as_the_interface": true, "energy_eV": {"r2SCAN": 0.39, "HSE06": 0.39}, "electron_barrier_shift_eV": {"r2SCAN": 0.33, "HSE06": 0.39}}, {"relaxed_in": "r2SCAN", "place": "the second atomic layer of Si", "sort": "in place of Si", "height_over_the_boundary_A": -1.6, "neighbours": "4 Si at 2.02 to 2.04 Å", "replaces_atom": 119, "counts_as_the_interface": true, "energy_eV": {"r2SCAN": 0.24}, "electron_barrier_shift_eV": {"r2SCAN": 0.2}}, {"relaxed_in": "r2SCAN", "place": "the second atomic layer of Si", "sort": "in place of Si", "height_over_the_boundary_A": -1.6, "neighbours": "4 Si at 2.04 to 2.12 Å and 1 Ti at 2.32 Å", "replaces_atom": 114, "counts_as_the_interface": true, "energy_eV": {"r2SCAN": 0.0, "HSE06": 0.0}, "electron_barrier_shift_eV": {"r2SCAN": 0.21, "HSE06": 0.24}}, {"relaxed_in": "r2SCAN", "place": "the first atomic layer of Si", "sort": "in place of Si", "height_over_the_boundary_A": -0.1, "neighbours": "4 Si at 2.12 to 2.15 Å and 3 Ti at 2.47 to 2.89 Å", "replaces_atom": 100, "counts_as_the_interface": true, "energy_eV": {"r2SCAN": 0.49}, "electron_barrier_shift_eV": {"r2SCAN": 0.1}}, {"relaxed_in": "r2SCAN", "place": "the interface", "sort": "as an interstitial", "height_over_the_boundary_A": -0.1, "neighbours": "4 Si at 1.95 to 2.07 Å and 1 Ti at 2.34 Å", "largest_move_of_another_atom_A": 0.7, "counts_as_the_interface": true, "energy_eV": {"r2SCAN": 0.1}, "electron_barrier_shift_eV": {"r2SCAN": 0.07}}, {"relaxed_in": "r2SCAN", "place": "the second atomic layer of C54-TiSi₂", "sort": "in place of Si", "height_over_the_boundary_A": 1.8, "neighbours": "4 Si at 2.12 to 2.44 Å and 4 Ti at 2.34 to 2.65 Å", "replaces_atom": 124, "counts_as_the_interface": true, "energy_eV": {"r2SCAN": 0.34}, "electron_barrier_shift_eV": {"r2SCAN": 0.05}}, {"relaxed_in": "r2SCAN", "place": "the interior of C54-TiSi₂", "sort": "in place of Si", "height_over_the_boundary_A": 7.2, "neighbours": "2 Si at 2.33 to 2.38 Å and 5 Ti at 2.49 to 2.87 Å", "replaces_atom": 180, "counts_as_the_interface": false, "energy_eV": {"r2SCAN": 2.01}}, {"relaxed_in": "r2SCAN", "place": "the interior of C54-TiSi₂", "sort": "in place of Si", "height_over_the_boundary_A": 8.2, "neighbours": "3 Si at 2.00 to 2.12 Å and 5 Ti at 2.50 to 2.86 Å", "replaces_atom": 180, "moved_off_that_site_A": 1.5, "counts_as_the_interface": false, "energy_eV": {"r2SCAN": 1.92, "HSE06": 2.22}}, {"relaxed_in": "r2SCAN", "place": "the interior of C54-TiSi₂", "sort": "as an interstitial", "height_over_the_boundary_A": 9.6, "neighbours": "4 Si at 2.02 to 2.08 Å and 4 Ti at 2.57 to 2.62 Å", "counts_as_the_interface": false, "energy_eV": {"r2SCAN": 0.69}}], "change_in_an_electrons_potential_energy": {"about": "In r²SCAN, with the dopant on that lowest site: the median over the other atoms in slices of 4 Å, against the deep atoms of Si.", "height_over_the_boundary_A": [-29, -26, -22, -18, -14, -10, -6, -2, 2, 6, 10, 14, 17], "eV": [0.0, 0.0, 0.0, 0.0, 0.0, 0.0, 0.02, -0.08, -0.16, -0.19, -0.2, -0.21, -0.2]}, "structures": {"about": "Cartesian positions in Å, both relaxed in r²SCAN. The doped one has the lowest site at the interface, and began from PET-MAD's relaxed structure. Atoms count from 1.", "cell": [[3.8496, 7.6993, 0.0], [-7.6993, 3.8496, 0.0], [0.0, 0.0, 59.586]], "boundary_z": 36.43, "held_atoms": [1, 2, 9, 10, 17, 18, 25, 26, 33, 34, 41, 42, 43, 44, 45, 46, 47, 48, 49, 50, 173, 174, 175, 176, 177, 178, 200, 201, 202, 203, 204, 205], "clean": ["Si -3.531 3.839 7.873", "Si -3.879 5.763 9.159", "Si -1.948 1.913 10.519", "Si -1.911 3.838 11.879", "Si -3.836 11.537 13.239", "Si 0.011 1.913 14.600", "Si -1.914 9.612 15.961", "Si -5.763 3.837 17.322", "Si -3.531 7.689 7.875", "Si -3.879 9.614 9.160", "Si -1.949 5.763 10.519", "Si -1.911 7.688 11.878", "Si 0.014 3.838 13.239", "Si 0.011 5.762 14.600", "Si -5.763 5.762 15.961", "Si -5.763 7.687 17.322", "Si -7.380 3.839 7.875", "Si -0.028 1.913 9.161", "Si -1.948 9.613 10.519", "Si -5.760 3.838 11.879", "Si 0.014 7.687 13.239", "Si 0.011 9.612 14.600", "Si 1.936 5.762 15.961", "Si 1.936 7.686 17.322", "Si 0.321 3.838 7.875", "Si -0.029 5.763 9.159", "Si -5.798 5.763 10.520", "Si -5.761 7.688 11.879", "Si -3.836 3.838 13.240", "Si -3.839 5.763 14.600", "Si -1.914 1.912 15.961", "Si -1.913 3.837 17.321", "Si 0.317 7.688 7.872", "Si -0.027 9.613 9.159", "Si 1.900 5.764 10.519", "Si 1.938 7.688 11.879", "Si -3.836 7.688 13.239", "Si -3.838 9.612 14.600", "Si -1.914 5.762 15.961", "Si -1.913 7.687 17.322", "H -2.058 3.840 7.670", "H -4.098 3.837 6.500", "H -4.095 7.688 6.501", "H -2.058 7.689 7.674", "H -5.907 3.838 7.671", "H 3.602 7.690 6.502", "H -0.246 3.837 6.502", "H 1.794 3.838 7.672", "H 1.790 7.686 7.668", "H -0.251 7.690 6.500", "Si 0.012 7.686 18.684", "Si 0.012 9.612 20.044", "Si 1.936 5.760 21.405", "Si 1.936 7.684 22.766", "Si -3.835 7.686 24.127", "Si -3.837 9.610 25.489", "Si -1.905 5.751 26.850", "Si -1.908 7.671 28.208", "Si 0.021 3.839 29.586", "Si -3.837 3.837 18.683", "Si -3.837 5.761 20.044", "Si -1.913 1.911 21.406", "Si -1.912 3.836 22.767", "Si -3.840 11.534 24.127", "Si 0.008 1.909 25.487", "Si -1.916 9.605 26.854", "Si -5.755 3.841 28.201", "Si 0.012 7.683 29.579", "Si -3.838 7.686 18.683", "Si -3.838 9.611 20.044", "Si -1.913 5.761 21.406", "Si -1.911 7.687 22.766", "Si 0.015 3.834 24.127", "Si 0.018 5.758 25.489", "Si -5.761 5.760 26.838", "Si -5.768 7.680 28.202", "Si -3.844 3.828 29.583", "Si -3.838 11.536 18.683", "Si 0.012 1.912 20.044", "Si -1.912 9.611 21.405", "Si -5.764 3.837 22.766", "Si 0.012 7.685 24.130", "Si 0.008 9.612 25.489", "Si 1.941 5.765 26.854", "Si 1.934 7.698 28.210", "Si -3.843 7.651 29.551", "Si 0.011 3.836 18.683", "Si 0.012 5.761 20.044", "Si -5.762 5.761 21.404", "Si -5.760 7.684 22.766", "Si -3.839 3.836 24.126", "Si -3.831 5.761 25.487", "Si -1.919 1.918 26.850", "Si -1.911 3.834 28.227", "Si -7.679 3.871 29.552", "Si 0.011 5.763 30.950", "Si -5.757 5.755 32.384", "Si -5.655 7.774 33.661", "Si -3.944 3.662 35.020", "Si -4.582 5.644 36.228", "Si 0.014 9.603 30.949", "Si 1.999 5.780 32.226", "Si 2.007 7.657 33.621", "Si -3.801 7.712 35.158", "Si -3.839 9.612 36.748", "Si -3.857 5.744 30.957", "Si -1.898 1.907 32.310", "Si -1.922 3.835 33.662", "Si 3.833 7.658 35.160", "Si 0.685 2.072 36.230", "Si -3.834 9.611 30.833", "Si -1.931 5.760 32.307", "Si -1.978 7.708 33.617", "Si 0.112 4.029 34.951", "Si -0.353 5.997 36.362", "Si 0.034 1.926 30.965", "Si -1.970 9.592 32.232", "Si -5.851 3.742 33.677", "Si 0.014 7.683 34.804", "Si 0.394 9.356 36.374", "Ti -2.752 6.849 37.665", "Ti -5.762 5.777 38.760", "Si 1.625 6.012 37.725", "Si -0.051 3.373 38.125", "Si -2.544 2.439 38.929", "Si -1.269 5.300 38.936", "Ti -4.808 2.893 40.024", "Ti -3.836 9.631 41.186", "Si -0.351 2.052 40.127", "Si 2.253 7.442 40.070", "Si -0.561 6.504 41.273", "Si 0.587 8.920 41.274", "Ti -2.869 6.760 42.425", "Si 1.619 6.043 42.448", "Si 0.325 3.584 42.434", "Ti -1.080 0.867 37.678", "Ti 0.019 7.718 38.804", "Si -3.754 4.366 38.090", "Si -1.603 9.394 37.723", "Si -4.512 8.205 38.916", "Si -3.165 11.054 38.918", "Ti 0.992 4.835 40.039", "Ti -1.911 3.861 41.201", "Si -2.228 7.977 40.060", "Si -3.476 5.657 40.122", "Si -6.337 4.548 41.267", "Si -5.185 7.016 41.266", "Ti -0.953 0.960 42.428", "Si -4.145 4.136 42.434", "Si -1.593 9.377 42.445", "Ti -1.884 3.823 36.472", "Ti -5.761 5.784 43.600", "Si -2.524 2.618 43.611", "Si -1.297 5.104 43.611", "Ti -4.798 2.901 44.789", "Ti -3.836 9.634 45.983", "Si -0.323 2.212 44.799", "Si 2.271 7.431 44.808", "Si -0.603 6.457 45.992", "Si 0.631 8.962 45.993", "Ti -2.872 6.744 47.177", "Ti -5.760 5.784 48.353", "Si 1.600 6.068 47.183", "Si 0.354 3.576 47.178", "Si -2.526 2.635 48.361", "Si -1.295 5.084 48.361", "Ti -4.799 2.898 49.555", "Ti -3.835 9.633 50.735", "Si -0.326 2.189 49.562", "Si 2.277 7.450 49.563", "Si -0.602 6.476 50.767", "Si 0.631 8.942 50.768", "Ti -2.873 6.745 51.897", "Ti -5.760 5.783 53.086", "Si 1.596 6.060 51.897", "Si 0.357 3.582 51.898", "Si -2.529 2.619 53.086", "Si -1.290 5.097 53.085", "Ti 0.013 7.712 43.602", "Si -4.449 8.388 43.618", "Si -3.224 10.879 43.618", "Ti 0.976 4.818 44.790", "Ti -1.911 3.860 45.987", "Si -2.244 7.988 44.808", "Si -3.498 5.507 44.798", "Si -6.380 4.536 45.990", "Si -5.141 7.033 45.989", "Ti -0.950 0.975 47.177", "Ti 0.014 7.709 48.352", "Si -4.176 4.143 47.178", "Si -1.573 9.350 47.183", "Si -4.449 8.405 48.363", "Si -3.222 10.862 48.363", "Ti 0.977 4.819 49.555", "Ti -1.911 3.859 50.736", "Si -2.249 7.967 49.563", "Si -3.495 5.529 49.562", "Si -6.375 4.555 50.769", "Si -5.145 7.012 50.770", "Ti -0.948 0.971 51.897", "Ti 0.014 7.708 53.086", "Si -4.179 4.135 51.897", "Si -1.568 9.356 51.898", "Si -4.454 8.393 53.086", "Si -3.215 10.872 53.085"], "doped": ["Si -3.531 3.839 7.974", "Si -3.879 5.763 9.261", "Si -1.950 1.904 10.621", "Si -1.918 3.827 11.980", "Si -3.843 11.519 13.341", "Si 0.000 1.893 14.702", "Si -1.926 9.585 16.063", "Si -5.780 3.808 17.424", "Si -3.531 7.689 7.976", "Si -3.879 9.614 9.261", "Si -1.950 5.754 10.620", "Si -1.918 7.677 11.980", "Si 0.006 3.820 13.341", "Si -0.001 5.742 14.702", "Si -5.776 5.735 16.063", "Si -5.780 7.657 17.424", "Si -7.380 3.839 7.976", "Si -0.028 1.913 9.262", "Si -1.950 9.604 10.619", "Si -5.767 3.826 11.981", "Si 0.006 7.670 13.341", "Si 0.000 9.592 14.702", "Si 1.923 5.735 16.063", "Si 1.920 7.657 17.425", "Si 0.321 3.838 7.976", "Si -0.029 5.763 9.260", "Si -5.800 5.754 10.621", "Si -5.767 7.677 11.980", "Si -3.843 3.820 13.341", "Si -3.850 5.743 14.702", "Si -1.926 1.885 16.063", "Si -1.930 3.808 17.424", "Si 0.317 7.688 7.974", "Si -0.027 9.613 9.260", "Si 1.899 5.755 10.620", "Si 1.932 7.677 11.981", "Si -3.843 7.670 13.341", "Si -3.850 9.592 14.702", "Si -1.927 5.735 16.063", "Si -1.930 7.657 17.425", "H -2.058 3.840 7.771", "H -4.098 3.837 6.602", "H -4.095 7.688 6.603", "H -2.058 7.689 7.776", "H -5.907 3.838 7.773", "H 3.602 7.690 6.604", "H -0.246 3.837 6.604", "H 1.794 3.838 7.773", "H 1.790 7.686 7.769", "H -0.251 7.690 6.601", "Si -0.006 7.650 18.786", "Si -0.011 9.573 20.147", "Si 1.914 5.715 21.508", "Si 1.908 7.638 22.869", "Si -3.865 7.629 24.231", "Si -3.871 9.554 25.588", "Si -1.939 5.688 26.955", "Si -1.946 7.612 28.306", "Si -0.018 3.766 29.688", "Si -3.856 3.800 18.785", "Si -3.859 5.723 20.146", "Si -1.937 1.866 21.509", "Si -1.940 3.789 22.870", "Si -3.869 11.482 24.229", "Si -0.024 1.855 25.591", "Si -1.951 9.544 26.951", "Si -5.802 3.768 28.310", "Si -0.026 7.621 29.670", "Si -3.856 7.650 18.786", "Si -3.859 9.573 20.147", "Si -1.936 5.716 21.508", "Si -1.939 7.638 22.870", "Si -0.014 3.781 24.229", "Si -0.015 5.700 25.593", "Si -5.799 5.695 26.950", "Si -5.801 7.616 28.311", "Si -3.890 3.762 29.687", "Si -3.856 11.500 18.786", "Si -0.011 1.873 20.147", "Si -1.936 9.566 21.509", "Si -5.791 3.790 22.869", "Si -0.016 7.630 24.233", "Si -0.023 9.555 25.591", "Si 1.909 5.698 26.956", "Si 1.900 7.629 28.310", "Si -3.872 7.580 29.661", "Si -0.007 3.800 18.785", "Si -0.010 5.722 20.147", "Si -5.786 5.715 21.506", "Si -5.788 7.636 22.868", "Si -3.868 3.783 24.230", "Si -3.867 5.703 25.595", "Si -1.951 1.855 26.954", "Si -1.952 3.768 28.332", "Si -7.726 3.777 29.669", "Si -0.044 5.703 31.035", "Si -5.799 5.707 32.489", "Si -5.982 7.690 33.840", "Si -3.917 3.652 35.192", "Si -4.802 5.700 36.224", "Si -0.025 9.534 31.046", "Si 1.909 5.664 32.346", "Si 1.963 7.581 33.670", "Si -3.961 7.689 35.172", "Si -3.849 9.604 36.783", "Si -3.902 5.672 31.067", "Si -1.933 1.848 32.398", "Si -1.768 3.749 33.778", "Si 3.825 7.608 35.176", "Si 0.495 2.147 36.118", "Si -3.893 9.518 30.974", "Si -1.972 5.663 32.410", "Si -2.056 7.615 33.711", "B -0.021 3.788 34.906", "Si -0.045 5.556 36.084", "Si 0.000 1.842 31.058", "Si -1.999 9.514 32.343", "Si -5.807 3.680 33.767", "Si -0.036 7.538 34.869", "Si 0.407 9.209 36.412", "Ti -2.829 6.934 37.646", "Ti -5.737 5.780 38.791", "Si 1.581 6.011 37.730", "Si -0.005 3.390 38.182", "Si -2.493 2.521 38.917", "Si -1.161 5.419 38.737", "Ti -4.765 2.956 39.990", "Ti -3.824 9.655 41.198", "Si -0.343 2.064 40.150", "Si 2.262 7.463 40.102", "Si -0.574 6.532 41.241", "Si 0.608 8.966 41.279", "Ti -2.857 6.784 42.415", "Si 1.618 6.070 42.444", "Si 0.351 3.613 42.433", "Ti -1.094 0.857 37.691", "Ti 0.067 7.824 38.841", "Si -3.721 4.422 37.948", "Si -1.609 9.395 37.751", "Si -4.545 8.241 38.926", "Si -3.150 11.076 38.927", "Ti 0.988 4.869 40.064", "Ti -1.883 3.906 41.191", "Si -2.226 8.018 40.036", "Si -3.423 5.682 40.058", "Si -6.315 4.567 41.270", "Si -5.166 7.004 41.245", "Ti -0.937 0.981 42.437", "Si -4.116 4.169 42.430", "Si -1.582 9.396 42.441", "Ti -1.742 3.661 36.461", "Ti -5.746 5.803 43.600", "Si -2.505 2.645 43.610", "Si -1.284 5.133 43.606", "Ti -4.782 2.922 44.785", "Ti -3.830 9.650 45.984", "Si -0.310 2.232 44.802", "Si 2.282 7.450 44.808", "Si -0.594 6.481 45.986", "Si 0.642 8.982 45.994", "Ti -2.863 6.760 47.176", "Ti -5.754 5.797 48.352", "Si 1.606 6.080 47.183", "Si 0.363 3.592 47.177", "Si -2.518 2.648 48.360", "Si -1.290 5.097 48.362", "Ti -4.793 2.906 49.554", "Ti -3.834 9.640 50.735", "Si -0.321 2.198 49.564", "Si 2.281 7.459 49.561", "Si -0.600 6.483 50.767", "Si 0.633 8.949 50.769", "Ti -2.873 6.745 51.897", "Ti -5.760 5.783 53.086", "Si 1.596 6.060 51.897", "Si 0.357 3.582 51.898", "Si -2.529 2.619 53.086", "Si -1.290 5.097 53.085", "Ti 0.021 7.742 43.602", "Si -4.440 8.412 43.609", "Si -3.211 10.896 43.620", "Ti 0.986 4.836 44.791", "Ti -1.900 3.881 45.986", "Si -2.236 8.010 44.802", "Si -3.482 5.532 44.794", "Si -6.370 4.551 45.989", "Si -5.129 7.049 45.986", "Ti -0.939 0.989 47.177", "Ti 0.017 7.722 48.351", "Si -4.167 4.157 47.177", "Si -1.564 9.366 47.178", "Si -4.442 8.419 48.362", "Si -3.215 10.874 48.362", "Ti 0.982 4.828 49.556", "Ti -1.909 3.867 50.735", "Si -2.245 7.974 49.564", "Si -3.492 5.537 49.561", "Si -6.374 4.558 50.769", "Si -5.143 7.018 50.770", "Ti -0.948 0.971 51.897", "Ti 0.014 7.708 53.086", "Si -4.179 4.135 51.897", "Si -1.568 9.356 51.898", "Si -4.454 8.393 53.086", "Si -3.215 10.872 53.085"]}, "notes_on_the_results": {"warnings": ["In r²SCAN a site about halfway to the interior of Si differs from the like site there by −0.20 eV, so that reference depends on its depth or its neighbours.", "Inside C54-TiSi₂, r²SCAN puts B 1.23 eV lower as an interstitial, so the main value from there isn't counted from its lowest site."]}, "run_times": ["r²SCAN relaxation in our DFT code, 36 runs (205 to 206 atoms): 238 to 734 s each on 16 vCPUs (AMD EPYC).", "search of the dopant's sites with the learned potential PET-MAD (205 atoms): 898 s on 16 vCPUs (Intel Xeon).", "r²SCAN single point in our DFT code, 25 runs (2 to 206 atoms): 3 to 1,276 s each on 16 vCPUs (AMD EPYC, Intel Xeon).", "run in our DFT code that needed a larger machine, 2 runs (205 atoms): 602 to 709 s each on 16 vCPUs (AMD EPYC).", "r²SCAN single point in our DFT code, 7 runs (205 to 410 atoms): 261 to 621 s each on 32 vCPUs (AMD EPYC).", "HSE06 single point in our DFT code, 10 runs (205 atoms): 151 to 602 s each on 32 vCPUs (AMD EPYC).", "r²SCAN relaxation in our DFT code, 5 runs (410 atoms): 339 to 622 s each on 32 vCPUs (AMD EPYC).", "r²SCAN band edges of a bulk crystal in our DFT code, 2 runs (2 atoms): 5 s each on 16 vCPUs (AMD EPYC).", "HSE06 band edges of a bulk crystal in our DFT code (2 atoms): 7 s on 16 vCPUs (AMD EPYC)."]}